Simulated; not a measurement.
{"formula": "CsRbMgPb", "space_group": "P2_1/m", "property": "effective masses", "method": {"name": "r²SCAN without spin–orbit coupling or phonons, as the bare bands' conductivity masses, averaged over each edge's carriers at 300 K", "program": "The DFT code and BoltzTraP2 26.3.1", "known_error": "In our tests against HSE06 with spin–orbit coupling, r²SCAN's mean masses were 8% off for the electrons of 12 semiconductors and 13% off for the holes of nine, which were mostly too light."}, "notes": ["A carrier's mass is the harmonic mean over directions.", "The distance to the next band is the least at one k-point, among the states within 0.1 eV of the edge.", "Spin–orbit coupling on its heavy atoms can change the masses markedly.", "Coordinates of k are in the reciprocal axes of the conventional cell.", "The remaining notes are on the crystal's structure and ground state.", "The ground state's two gaps alone don't show whether spin–orbit coupling has inverted the bands.", "Without spin–orbit coupling, the gap in r²SCAN of a compound of Pb, Bi or Po can be far wider than the real one, as it is in PbTe and Bi₂Te₃."], "caution": "Some of these results are doubtful; see the notes after them.", "structure": {"cell": {"a": 7.33, "b": 6.837, "c": 7.726, "beta": 105.79}, "sites": [["Cs", "2e", 0.4561, 0.25, 0.808], ["Rb", "2e", 0.8034, 0.25, 0.4794], ["Mg", "2a", 0, 0, 0], ["Pb", "2e", 0.2335, 0.25, 0.2603]], "relaxed_in": "r²SCAN", "starting_structure": "a calculated one from the Open Quantum Materials Database"}, "values": {"electron_mass_mₑ": 0.15, "electron_masses_by_direction_mₑ": {"along b": 0.12, "at 5° from a": 0.14, "at 5° from the normal to the ab plane": 0.21}, "electron_density_of_states_mass_mₑ": 0.14, "effective_density_of_conduction_states_at_300_K_per_cm3": 1.3e+18, "conduction_bottom_at": "Γ", "distance_to_the_next_conduction_band_eV": 0.14, "hole_mass_mₑ": 2.2, "hole_masses_by_direction_mₑ": {"at 16° from c": 1.2, "along b": 2.7, "at 16° from the normal to the bc plane": 4.8}, "hole_density_of_states_mass_mₑ": 5.4, "effective_density_of_valence_states_at_300_K_per_cm3": 3.2e+20, "valence_top_at": "near k = (0.32, 0.06, −0.57)", "distance_to_the_next_valence_band_eV": 0.04}, "ground_state": {"method": "r²SCAN", "program": "dft", "energy_above_hull_meV_per_atom": 1, "magnetic_order": "none"}, "notes_on_the_results": {"notes": ["Spin–orbit coupling may invert these bands, which would make these masses false."]}, "run_times": {"this_property": ["r²SCAN single point with band energies, 2 runs (8 atoms, 72 k-points): 15 s (bands at 1 k-point) and 48 s (bands at 48 k-points) on 4 vCPUs (Intel Xeon).", "r²SCAN single point with band energies, 5 runs (8 atoms, 72 k-points): from 10 s (bands at 191 k-points) to 25 s (bands at 320 k-points) on 16 vCPUs, summing to 77 s.", "BoltzTraP2, band interpolation and Boltzmann transport (8 atoms, 6 bands, 763 irreducible k-points): 28 s on 4 vCPUs (AMD EPYC).", "Together these used 27 vCPU-minutes."]}}